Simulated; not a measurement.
{"material": "amorphous SiO₂/largely crystalline HfO₂ with an oxide layer of 75% Ce and 25% Sc", "family": "dipole layers between amorphous silica and largely crystalline hafnia", "design": {"dopant": "Ce", "codopant": "Sc", "share": 25}, "added_cations_1e14_per_cm2": {"Ce": 5.44, "Sc": 1.81}, "method": "Learned potentials made this structure. NEP89 quenched the two films, and PET-MAD relaxed them, and then, with every mass set to 25 u, melted the middle of the stack at 5000 K, held it at 3200 K for 4.5 ps, cooled it to 1400 K in 9 ps and then to 100 K, and relaxed it. r²SCAN at 500 eV (PAW, Γ point, dipole correction) then relaxed it for up to 12 steps, towards 0.12 eV/Å. Atoms tagged 0 stayed where the potentials put them, and those tagged 2 moved as one body. The undoped stacks' and crystalline oxides' values were calculated beforehand in the DFT code, with the same PAW files. A threshold shift is the vacuum step of a blank, which is the same stack with a layer of HfO₂, less this stack's.", "check_against_measurements": "This method missed its check: for six elements, differences between mean shifts were 0.32 V off, where 0.25 was allowed and predicting no change gives 0.44. That supports a large change's direction, and not its size. The other quantities are unchecked. No measured shift was compared for Ce. Measured with Sc alone, in other stacks: −0.05 V for a whole film of its oxide, with fixed charge taken out (Adachi et al., ECS Transactions 11(4), 157, 2007).", "limits": "There is no silicon channel, gate metal or fixed charge, and the layer was put at the interface by hand. The potentials have no explicit long-range electrostatics. PET-MAD's energies favour large dipoles more than r²SCAN's do, so it probably exaggerates differences between layers. The slab's free faces can set its gap. The melt's height is fixed by an assumed volume for each oxide, which the added thickness mostly repeats.", "note": "This is one small glass. Its step scatters from glass to glass by 0.6 to 1.2 V, depending on the layer, so only the mean of many is a prediction. A state's shares are as the DFT code divides it among the atoms, and another division would give other shares.", "zero_of_the_shifts": "The blank only adds HfO₂ to HfO₂, which should shift nothing, yet its vacuum step lies 0.26 ± 0.05 V from that of the stack with no layer, for an unknown cause. So the zero of these shifts is unsure by about that much, and those from the blank were mostly more negative than the measured ones.", "threshold_shift_of_all_cells_V": {"mean": -0.376, "standard_error": 0.057, "cells": 125, "mean_from_the_stack_with_no_layer": -0.111}, "r2SCAN": {"vacuum_step_hafnia_less_silica_eV": -1.879, "slab_gap_eV": 1.469, "highest_filled_state_shares": {"O": 0.88, "Si": 0.02, "Hf": 0.0, "Ce": 0.09, "Sc": 0.01}, "lowest_empty_state_shares": {"O": 0.04, "Si": 0.0, "Hf": 0.0, "Ce": 0.96, "Sc": 0.0}, "threshold_shift_V": 0.385, "largest_force_left_eV_per_angstrom": 0.104, "dopants": {"Ce": {"effective_coordination_number": 5.19, "oxygen_bond_angstrom": 2.228, "share_of_its_oxygens_on_Si": 0.39, "share_of_its_oxygens_on_Hf": 0.57}, "Sc": {"effective_coordination_number": 5.36, "oxygen_bond_angstrom": 2.052, "share_of_its_oxygens_on_Si": 0.36, "share_of_its_oxygens_on_Hf": 0.55}}, "Si_O_Si_bridges": 39, "oxygens_on_one_Si": 17, "O_O_bonds": 0}, "HSE06_on_that_structure": {"vacuum_step_hafnia_less_silica_eV": -2.005, "slab_gap_eV": 2.866}, "structure_from_the_learned_potentials": {"cell_angstrom": [10.5, 10.5, 29.0], "elements": "O Si Si O O Si Si O O Si O O Si O O O O O Si O O O O O O O O O Si O O Si O O O Si Si O O O Si O O O Si O O Si O O Si Si Si O Si O O O O Si O O Si Si Si O Si Si O O O O Hf Hf O Hf Hf O O O Hf Hf O O O O O O O O O O Hf O O O Hf Hf Hf O O O O O O Hf O Hf O O O O O O O O O Hf Hf Hf O O O Hf O O O Hf O O Hf Hf Hf O O Hf O O Hf O O Hf O Hf O Ce O O Ce Sc O O O O Ce O Ce O O O O Sc O Ce O O Ce", "tags": "10001011111010010011000010101010111011110000100001011100011010100010011012111211221212221212222112122111222112121122222121111112121121222211112211111111111111111111111", "positions_angstrom": [[10.337, 0.038, 9.935], [2.773, 7.508, 6.004], [5.548, 6.995, 6.808], [3.584, 1.217, 7.749], [2.67, 2.472, 12.378], [3.217, 6.475, 8.515], [10.373, 5.085, 10.532], [4.886, 4.299, 12.784], [2.252, 2.119, 9.768], [5.754, 7.817, 12.885], [7.601, 2.647, 9.083], [2.497, 7.604, 7.604], [3.563, 9.592, 11.793], [8.548, 8.969, 5.846], [0.393, 4.509, 6.583], [2.276, 10.005, 15.811], [6.854, 7.806, 7.32], [10.115, 5.268, 8.946], [3.601, 1.362, 9.386], [8.275, 5.583, 14.991], [9.142, 8.653, 8.417], [6.147, 5.694, 6.047], [2.276, 0.732, 5.617], [8.913, 0.657, 7.383], [0.929, 3.922, 10.832], [10.33, 0.14, 5.239], [2.258, 8.605, 11.678], [8.212, 4.478, 7.29], [1.607, 7.487, 10.723], [4.796, 1.503, 5.467], [8.953, 4.648, 11.182], [2.027, 4.667, 6.537], [2.891, 6.59, 10.106], [9.243, 8.146, 15.234], [4.904, 2.284, 9.817], [0.05, 9.358, 8.837], [6.113, 3.278, 9.335], [4.905, 8.689, 11.771], [6.543, 0.536, 16.457], [6.354, 6.451, 12.192], [6.69, 4.342, 6.747], [7.545, 0.778, 5.123], [4.416, 7.71, 5.852], [2.776, 3.269, 6.127], [8.69, 3.355, 12.131], [5.593, 3.934, 7.89], [2.401, 5.958, 5.569], [9.656, 5.201, 7.398], [9.346, 6.672, 6.787], [9.754, 0.184, 16.119], [8.824, 0.057, 5.851], [6.205, 4.85, 12.125], [8.745, 6.769, 15.974], [0.938, 8.201, 9.485], [1.202, 10.078, 5.944], [2.55, 5.073, 8.025], [4.798, 6.534, 8.169], [6.997, 8.773, 13.268], [6.24, 4.385, 10.547], [6.364, 1.635, 5.88], [10.019, 2.893, 12.872], [6.475, 1.238, 7.462], [7.678, 4.073, 14.9], [3.366, 1.736, 6.234], [7.773, 1.135, 8.446], [0.888, 9.844, 7.535], [2.653, 0.547, 14.582], [8.456, 7.984, 7.112], [6.737, 3.186, 5.635], [7.975, 2.056, 11.541], [3.594, 0.052, 10.441], [1.851, 8.677, 5.351], [4.629, 3.194, 19.676], [4.663, 2.158, 23.451], [0.743, 1.667, 18.633], [8.18, 8.546, 19.798], [0.859, 8.409, 15.966], [2.912, 1.01, 23.875], [2.273, 7.076, 16.586], [0.854, 9.369, 17.976], [2.91, 10.076, 22.348], [6.415, 10.074, 22.346], [3.064, 4.574, 20.16], [4.663, 3.411, 21.869], [8.362, 1.705, 18.58], [6.415, 8.701, 23.816], [9.913, 8.7, 23.827], [8.174, 8.663, 21.865], [1.54, 7.828, 14.28], [2.911, 6.262, 23.877], [6.324, 2.055, 20.004], [4.663, 0.687, 22.06], [9.91, 4.82, 22.352], [8.162, 5.939, 22.057], [6.414, 1.009, 23.874], [6.691, 7.208, 19.712], [9.811, 0.356, 18.097], [4.662, 7.409, 23.448], [3.034, 6.557, 14.587], [1.155, 8.663, 21.865], [8.165, 3.413, 21.868], [6.509, 9.82, 20.202], [9.834, 7.278, 19.673], [6.373, 4.597, 20.178], [1.162, 0.69, 22.059], [2.909, 4.822, 22.355], [4.661, 5.936, 22.062], [1.452, 3.317, 19.631], [9.926, 4.132, 20.156], [6.414, 3.451, 23.822], [2.498, 7.157, 19.341], [8.165, 0.69, 22.056], [1.271, 1.2, 14.109], [8.083, 9.613, 18.097], [1.162, 3.412, 21.872], [2.908, 8.702, 23.816], [6.412, 6.261, 23.875], [8.165, 2.157, 23.45], [6.412, 4.823, 22.351], [4.441, 3.23, 16.28], [4.664, 8.661, 21.865], [3.049, 1.924, 19.981], [4.703, 6.929, 17.979], [6.457, 0.607, 18.496], [4.926, 4.485, 18.034], [9.87, 9.884, 20.161], [2.498, 5.538, 13.004], [8.164, 7.409, 23.447], [4.674, 9.951, 18.237], [9.908, 3.449, 23.826], [1.096, 8.48, 19.771], [6.439, 5.854, 18.288], [1.159, 7.41, 23.449], [2.736, 9.719, 20.143], [9.909, 6.257, 23.877], [9.913, 10.071, 22.35], [9.912, 1.006, 23.877], [1.16, 5.937, 22.061], [3.003, 5.637, 17.864], [2.827, 3.147, 17.774], [3.461, 4.957, 15.871], [7.99, 3.292, 19.776], [2.912, 3.452, 23.827], [1.162, 2.156, 23.454], [3.63, 1.615, 15.383], [2.887, 0.792, 18.029], [8.122, 4.639, 18.243], [10.125, 6.553, 16.803], [0.975, 1.49, 11.509], [9.885, 5.606, 18.572], [7.469, 7.038, 16.953], [0.47, 6.448, 11.227], [1.16, 4.89, 18.367], [8.004, 0.595, 13.943], [4.518, 8.325, 19.594], [10.032, 0.184, 12.521], [3.065, 4.216, 11.526], [7.527, 0.101, 9.658], [4.956, 1.949, 17.924], [3.366, 10.381, 13.214], [8.769, 2.999, 15.257], [9.801, 1.477, 14.435], [7.454, 4.087, 13.097], [7.558, 9.703, 15.407], [6.226, 3.866, 15.556], [4.76, 7.443, 14.111], [8.154, 10.414, 11.714]]}, "structure_after_r2SCAN": {"cell_angstrom": [10.5, 10.5, 29.0], "elements": "O Si Si O O Si Si O O Si O O Si O O O O O Si O O O O O O O O O Si O O Si O O O Si Si O O O Si O O O Si O O Si O O Si Si Si O Si O O O O Si O O Si Si Si O Si Si O O O O Hf Hf O Hf Hf O O O Hf Hf O O O O O O O O O O Hf O O O Hf Hf Hf O O O O O O Hf O Hf O O O O O O O O O Hf Hf Hf O O O Hf O O O Hf O O Hf Hf Hf O O Hf O O Hf O O Hf O Hf O Ce O O Ce Sc O O O O Ce O Ce O O O O Sc O Ce O O Ce", "tags": "10001011111010010011000010101010111011110000100001011100011010100010011012111211221212221212222112122111222112121122222121111112121121222211112211111111111111111111111", "positions_angstrom": [[10.322, 0.03, 9.923], [2.773, 7.508, 6.004], [5.548, 6.995, 6.808], [3.584, 1.217, 7.749], [2.69, 2.494, 12.351], [3.217, 6.475, 8.515], [10.386, 5.077, 10.527], [4.916, 4.08, 12.868], [2.373, 2.165, 9.799], [5.752, 7.726, 12.705], [7.64, 2.65, 9.067], [2.497, 7.604, 7.604], [3.604, 9.516, 11.619], [8.548, 8.969, 5.846], [0.393, 4.509, 6.583], [2.492, 9.99, 15.597], [6.854, 7.806, 7.32], [10.115, 5.268, 8.946], [3.662, 1.339, 9.359], [8.771, 5.291, 14.809], [9.142, 8.653, 8.417], [6.147, 5.694, 6.047], [2.276, 0.732, 5.617], [8.913, 0.657, 7.383], [0.952, 3.92, 10.807], [10.33, 0.14, 5.239], [2.237, 8.64, 11.575], [8.212, 4.478, 7.29], [1.586, 7.458, 10.706], [4.796, 1.503, 5.467], [8.98, 4.622, 11.2], [2.027, 4.667, 6.537], [2.87, 6.575, 10.089], [9.326, 8.027, 14.699], [4.988, 2.206, 9.794], [0.05, 9.358, 8.837], [6.142, 3.245, 9.312], [4.857, 8.492, 11.564], [6.692, 0.457, 16.14], [6.315, 6.276, 12.205], [6.69, 4.342, 6.747], [7.545, 0.778, 5.123], [4.416, 7.71, 5.852], [2.776, 3.269, 6.127], [8.779, 3.298, 12.111], [5.593, 3.934, 7.89], [2.401, 5.958, 5.569], [9.656, 5.201, 7.398], [9.346, 6.672, 6.787], [10.009, -0.134, 15.853], [8.824, 0.057, 5.851], [6.202, 4.67, 12.181], [8.897, 6.715, 15.548], [0.898, 8.165, 9.469], [1.202, 10.078, 5.944], [2.55, 5.073, 8.025], [4.798, 6.534, 8.169], [7.026, 8.676, 12.95], [6.212, 4.287, 10.58], [6.364, 1.635, 5.88], [10.088, 2.892, 12.923], [6.475, 1.238, 7.462], [7.853, 3.948, 14.861], [3.366, 1.736, 6.234], [7.773, 1.135, 8.446], [0.888, 9.844, 7.535], [2.808, 0.527, 14.349], [8.456, 7.984, 7.112], [6.737, 3.186, 5.635], [8.223, 1.97, 11.444], [3.669, -0.035, 10.281], [1.851, 8.677, 5.351], [4.786, 3.119, 19.347], [4.796, 2.045, 23.076], [0.851, 1.581, 18.3], [8.32, 8.401, 19.434], [0.835, 8.5, 15.665], [3.045, 0.896, 23.5], [2.268, 7.071, 16.32], [1.059, 9.333, 17.692], [3.043, 9.962, 21.973], [6.548, 9.96, 21.971], [3.162, 4.472, 19.79], [4.796, 3.298, 21.494], [8.504, 1.62, 18.251], [6.548, 8.588, 23.441], [10.046, 8.587, 23.452], [8.307, 8.55, 21.49], [1.611, 7.904, 14.03], [3.044, 6.149, 23.501], [6.476, 1.957, 19.692], [4.796, 0.573, 21.685], [10.043, 4.707, 21.977], [8.295, 5.825, 21.681], [6.547, 0.896, 23.499], [6.908, 7.068, 19.08], [9.942, 0.24, 17.836], [4.795, 7.295, 23.073], [3.084, 6.627, 14.387], [1.288, 8.549, 21.49], [8.298, 3.3, 21.492], [6.648, 9.679, 19.842], [10.016, 7.185, 19.397], [6.491, 4.5, 19.786], [1.295, 0.576, 21.684], [3.042, 4.708, 21.979], [4.794, 5.822, 21.686], [1.57, 3.223, 19.248], [10.051, 4.059, 19.79], [6.547, 3.337, 23.447], [2.683, 7.065, 19.055], [8.298, 0.576, 21.681], [1.379, 1.144, 13.986], [8.208, 9.494, 17.756], [1.295, 3.298, 21.497], [3.042, 8.588, 23.441], [6.546, 6.147, 23.5], [8.298, 2.043, 23.075], [6.546, 4.709, 21.976], [4.504, 3.23, 15.965], [4.797, 8.548, 21.49], [3.178, 1.855, 19.596], [4.815, 6.904, 17.519], [6.603, 0.546, 18.166], [4.905, 4.453, 17.732], [10.003, 9.794, 19.794], [2.678, 5.67, 12.734], [8.297, 7.295, 23.072], [4.852, 9.882, 17.893], [10.041, 3.335, 23.451], [1.272, 8.383, 19.43], [6.514, 5.726, 17.639], [1.292, 7.296, 23.074], [2.912, 9.613, 19.791], [10.042, 6.144, 23.502], [10.046, 9.957, 21.975], [10.046, 0.892, 23.502], [1.293, 5.824, 21.686], [3.07, 5.654, 17.537], [2.885, 2.95, 17.303], [3.524, 4.952, 15.564], [8.111, 3.242, 19.397], [3.046, 3.338, 23.452], [1.295, 2.042, 23.079], [3.84, 1.586, 15.055], [3.022, 0.702, 17.652], [8.261, 4.617, 17.863], [10.124, 6.778, 16.618], [0.99, 1.543, 11.476], [10.017, 5.552, 18.244], [7.446, 6.968, 16.256], [0.435, 6.452, 11.231], [1.262, 4.781, 17.948], [8.066, 0.385, 13.764], [4.719, 8.24, 19.209], [10.17, 0.139, 12.484], [3.158, 4.158, 11.403], [7.495, 0.075, 9.618], [5.136, 1.938, 17.585], [3.524, 10.355, 13.009], [8.694, 2.68, 15.235], [9.86, 1.282, 14.302], [7.493, 3.924, 13.087], [7.493, 9.45, 15.143], [6.431, 4.142, 15.613], [4.833, 7.529, 14.025], [8.306, 10.281, 11.585]]}, "run_times": ["melt and quench of 2 cells with the learned potential PET-MAD, 64 runs (167 atoms): 2,553 to 7,236 s each on 4 vCPUs (AMD EPYC, Intel Xeon).", "r²SCAN relaxation, 128 runs (167 atoms): 514 to 8,829 s each on 16 vCPUs (AMD EPYC, Intel Xeon).", "HSE06 single point, 4 runs (167 atoms): 463 to 1,348 s each on 16 vCPUs (AMD EPYC, Intel Xeon)."]}